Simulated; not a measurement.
{"formula": "Mg2RhCu3", "space_group": "R-3m", "property": "relaxed structure and formation energy", "method": {"name": "r²SCAN", "program": "dft", "known_error": "On alloys and other crystals with few anions or none in our tests, it missed measured formation enthalpies by 0.05 eV per atom and volumes by 1.5% on average. Its competing phases and elements may have used one too. Put on one zero, their energies agreed within 0.13 meV per atom in nine of ten, but about one magnetic run in fifty ended in another state."}, "notes": ["A learned potential took the relaxation's first steps, and DFT finished it. No distortion of lower symmetry was looked for, except any that an order of spins or orbitals brings, so the crystal may be unstable against one.", "The hull is built from a list of measured and predicted phases of these elements, in the same method. Most of those were relaxed by a learned potential and then loosely by DFT, which in a few left the potential's cell as it was.", "In our tests the cohesive energies of 22 transition metals missed by 0.4 eV per atom on average, and a compound carries its elements' errors in proportion.", "The states at the Fermi level are averaged over about 0.1 eV.", "The formation energy is relative to hcp Mg, fcc Rh and fcc Cu.", "Our list of phases has no other structure of this formula, so none was compared."], "values": {"formation_energy_eV_per_atom": -0.218, "energy_above_hull_meV_per_atom": 14, "cohesive_energy_eV_per_atom": 3.64, "band_gap_eV": 0.0, "states_at_fermi_level_per_eV_per_atom": 0.41, "unenhanced_sommerfeld_coefficient_mJ_per_K2_per_mol_of_atoms": 0.96, "density_g_per_cm3": 6.56, "volume_Å3_per_atom": 14.44, "magnetic_order": "none", "dimensions_of_bonding": 3, "is_polar": false, "nearest_neighbours_Å": {"Cu–Cu": 2.41, "Rh–Cu": 2.56, "Mg–Rh": 2.83}, "neighbours": {"Mg": "3 Rh at 2.83 Å, 9 Cu (6 at 2.91 and 3 at 3.00 Å) and 4 Mg (3 at 2.97 and 1 at 3.26 Å)", "Rh": "6 Cu at 2.56 Å and 6 Mg at 2.83 Å [icosahedron]", "Cu": "4 Cu at 2.41 Å, 2 Rh at 2.56 Å and 6 Mg (4 at 2.91 and 2 at 3.00 Å) [icosahedron]"}, "lowest_mixture_of_other_formulas": [{"formula": "Mg3Rh2Cu", "space_group": "Cmmm", "share_of_atoms": 0.5, "formation_energy_eV_per_atom": -0.401, "structure_is_from": "Alexandria"}, {"formula": "MgCu2", "space_group": "Fd-3m", "share_of_atoms": 0.25, "formation_energy_eV_per_atom": -0.126, "structure_is_from": "the Materials Project"}, {"formula": "Cu", "share_of_atoms": 0.25}], "energy_above_that_mixture_meV_per_atom": 14}, "structure": {"cell": {"a": 4.829, "c": 12.87}, "sites": [["Mg", "6c", 0, 0, 0.3732], ["Rh", "3a", 0, 0, 0], ["Cu", "9d", 0.5, 0, 0.5]], "relaxed_in": "r²SCAN", "before_relaxation": {"source": "a calculated one from the Alexandria database", "space_group": "R-3m", "cell": {"a": 4.872, "c": 13.072}, "sites": [["Mg", "6c", 0, 0, 0.3735], ["Rh", "3a", 0, 0, 0], ["Cu", "9d", 0.5, 0, 0.5]]}}, "notes_on_the_results": {"notes": ["The relaxed crystal is itself among the listed phases, one from Alexandria.", "No lower state came from starting with parallel or opposed spins."]}, "run_times": {"relaxation_and_ground_state": ["The learned potential PET-MAD, first guess at the structure, which DFT may not use (6 atoms): 14 s on 4 vCPUs (AMD EPYC).", "r²SCAN single point, 8 runs: from 6 s (6 atoms, 432 k-points, light settings) to 20 s (12 atoms, 256 k-points, spin-polarised, light settings) on 4 vCPUs (AMD EPYC), summing to 80 s.", "r²SCAN single point, 2 runs (12 atoms, spin-polarised, light settings): 12 s (216 k-points) and 17 s (256 k-points) on 16 vCPUs (AMD EPYC).", "r²SCAN relaxation (6 atoms, 448 k-points, 5 steps): 16 s on 4 vCPUs (AMD EPYC).", "r²SCAN single point with band energies (6 atoms, 8×8×8 k-mesh, bands at 288 k-points): 20 s on 4 vCPUs (AMD EPYC).", "Together these used 16 vCPU-minutes."]}}